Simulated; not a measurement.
{"material": "amorphous As₁₃Te₈₇", "family": "selector and phase-change alloys", "design": {"base": "Te", "second": "As", "second_percent": 13, "third": null, "third_percent": 0, "fourth": null, "fourth_percent": 0}, "nominal_atomic_percent": {"As": 13.0, "Te": 87.0}, "method": "One cell of this glass, which learned potentials quenched from the melt and DFT then relaxed. One cell's values scatter about the glass's. The melts were cooled under a load, which was chosen to bring six trial glasses near their measured densities. So fast a quench leaves more disorder than a real glass has, and the composition may really crystallise or unmix. VASP then calculated the cells in r²SCAN+rVV10 at one k-point, without spin. A cell counts as relaxed if no force is over 0.15 eV/Å. A learned potential proposes how the ions follow a strain or a field, and directions in which it slides are pinned. That can leave one cell's modulus a fifth too high. The moduli are Voigt's averages, an upper bound. Neighbours are counted within 0.4 Å of the sum of their covalent radii but not across four-membered rings, and their means are over the atoms. The mean bond length averages each kind of bond's median. The formation energy is from the elements' crystals and molecules, whose runs had their own cutoff and k-meshes, with no correction. The electrons' responses are plain r²SCAN's. The spectrum is of independent electrons on a finer mesh, with the empty bands raised by HSE06's shift. Tauc's line is fitted where α is 100,000 to 400,000 per cm. The index is at 1550 nm, from that spectrum alone. The index leaves out the defects' absorption, below the Tauc gap or under 0.25 eV in r²SCAN. A nearly gapless cell's index can be a fifth from the others'.", "check_against_measurements": {"summary": "Against measurements on chalcogenide films and glasses, this method's mean error, and its root-mean-square error in a change, were: density 3% low and 4% (32 cases, and 1 with no value); Young's modulus 14% low and 20% (32 cases); index 7% high and 11% (18 cases); dielectric constant κ 4% high and 24% (8 cases, and 2 with no value); Tauc gap 22% low and 29% (27 cases). Over amorphous materials of all sorts, they were 1% high and 2% for 50 bond lengths, and 1% high and 13% for 53 coordination numbers. Between like materials the Tauc gap did no better than predicting no change. There were too few cases to judge dielectric constant κ. No formation energy or thermal conductivity was compared.", "properties": {"density": {"bar": "met", "least_change_taken_as_resolved": "10%"}, "Young's modulus": {"bar": "missed, with an error in a change of 20%, against a bar of 13% and 44% for predicting no change", "least_change_taken_as_resolved": "22%"}, "refractive index": {"bar": "missed, with an error in a change of 11%, against a bar of 3.5% and 22% for predicting no change", "least_change_taken_as_resolved": "13%"}, "mean bond length": {"bar": "missed, with an error in a change of 2.7% among films, against a bar of 2% and 22% for predicting no change", "least_change_taken_as_resolved": "4%"}, "mean coordination number": {"bar": "missed, with an error in a change of 13% (15% among films), against a bar of 10% and 69% for predicting no change", "least_change_taken_as_resolved": "17%"}}, "failed": {"Tauc gap, between like materials": "an error in a change of 29%, against a bar of 9% and 24% for predicting no change"}}, "atoms_in_the_cell": {"As": 12, "Te": 85}, "density_g_per_cm3": 5.757, "youngs_modulus_gpa": 20.051, "mean_coordination": 2.371, "mean_bond_length_angstrom": 2.797, "formation_energy_ev_per_atom": 0.125, "bulk_modulus_gpa": 17.242, "shear_modulus_gpa": 7.675, "failures": [], "structure_from_the_learned_potential": {"cubic_cell_side_angstrom": 14.929, "positions_angstrom": {"As": [[2.223, 14.274, 7.029], [12.927, 4.48, 11.596], [2.772, 14.16, 14.879], [11.134, 6.833, 11.909], [4.022, 6.204, 10.02], [10.366, 2.865, 14.259], [5.811, 12.115, 14.454], [3.904, 3.648, 12.9], [14.353, 12.32, 9.109], [5.291, 6.155, 2.444], [2.063, 2.078, 12.195], [8.75, 5.036, 10.92]], "Te": [[12.052, 13.992, 13.935], [13.368, 12.694, 2.782], [11.966, 3.493, 4.561], [8.669, 6.846, 0.16], [3.302, 3.697, 0.507], [3.403, 2.299, 9.758], [5.941, 10.351, 1.521], [7.193, 3.701, 9.207], [3.719, 14.628, 12.39], [7.509, 5.379, 6.992], [7.432, 4.32, 13.082], [12.365, 9.329, 6.046], [1.079, 1.199, 8.67], [14.163, 10.085, 3.224], [6.023, 3.764, 1.513], [0.824, 14.013, 3.501], [2.599, 10.096, 13.787], [6.319, 1.233, 4.596], [8.767, 4.381, 2.831], [14.305, 6.777, 4.568], [12.825, 10.114, 8.868], [8.241, 0.901, 1.507], [3.907, 8.814, 9.694], [7.626, 1.53, 12.343], [8.354, 11.711, 14.034], [12.592, 10.632, 11.852], [14.788, 13.107, 6.597], [0.275, 3.711, 10.661], [1.22, 9.421, 6.583], [12.34, 1.422, 0.366], [6.164, 0.641, 14.479], [3.569, 8.608, 3.432], [9.658, 13.387, 1.34], [4.617, 4.481, 5.347], [13.773, 9.009, 0.645], [1.927, 7.759, 1.312], [0.975, 1.116, 14.885], [11.049, 2.572, 11.701], [12.844, 5.117, 8.039], [9.487, 14.734, 5.412], [3.311, 12.56, 8.716], [6.114, 9.104, 5.407], [12.511, 13.849, 10.163], [14.206, 2.672, 3.197], [9.701, 8.795, 6.665], [0.398, 2.318, 5.866], [8.386, 10.799, 5.152], [11.166, 12.503, 5.76], [2.72, 3.064, 3.831], [8.787, 3.271, 5.422], [7.4, 7.403, 11.139], [5.893, 7.427, 0.114], [7.407, 6.903, 3.934], [2.181, 11.38, 3.734], [6.135, 13.977, 8.528], [11.709, 6.145, 3.823], [11.279, 2.832, 8.304], [14.188, 14.897, 12.257], [5.084, 10.796, 12.261], [2.017, 5.548, 8.304], [13.053, 0.965, 7.043], [0.665, 5.513, 2.449], [3.892, 0.568, 3.359], [2.916, 6.962, 5.844], [10.17, 12.331, 8.426], [11.646, 4.934, 0.354], [14.065, 4.705, 13.914], [2.865, 6.023, 12.353], [8.926, 14.834, 8.83], [11.265, 10.21, 0.346], [13.428, 8.024, 12.46], [8.696, 13.306, 11.662], [9.625, 8.733, 2.01], [9.759, 9.091, 11.427], [11.153, 6.986, 9.238], [1.658, 13.243, 10.982], [1.479, 9.172, 11.157], [5.299, 1.382, 7.192], [6.713, 8.197, 8.428], [6.326, 12.712, 3.134], [10.901, 0.5, 3.108], [0.266, 7.807, 8.66], [1.012, 12.226, 14.543], [4.427, 12.257, 5.126], [7.26, 11.308, 10.271]]}}, "structure_relaxed_by_dft": {"cubic_cell_side_angstrom": 15.019, "positions_angstrom": {"As": [[2.219, 14.521, 7.084], [12.959, 4.574, 11.544], [2.982, 13.852, 14.862], [11.1, 6.86, 11.872], [4.08, 6.145, 9.954], [10.624, 2.712, 14.292], [5.848, 12.217, 14.449], [4.293, 3.55, 13.222], [14.233, 12.48, 9.109], [5.285, 6.259, 2.555], [2.4, 1.977, 12.525], [8.851, 4.941, 10.943]], "Te": [[12.334, 14.044, 13.953], [13.571, 12.726, 2.795], [11.933, 3.602, 4.446], [8.645, 7.073, 0.187], [3.304, 4.19, 0.574], [3.533, 2.322, 9.951], [5.731, 10.612, 1.516], [7.124, 3.612, 9.373], [3.604, 14.579, 12.292], [7.427, 5.262, 7.153], [7.835, 4.126, 13.227], [12.308, 9.576, 5.958], [1.155, 1.383, 8.79], [14.449, 10.105, 3.217], [6.193, 3.893, 1.769], [0.818, 14.131, 3.605], [2.587, 9.989, 13.914], [6.255, 1.025, 4.621], [8.731, 4.395, 2.991], [14.283, 6.836, 4.552], [12.782, 10.209, 8.866], [8.38, 0.886, 1.413], [3.871, 8.776, 9.798], [7.677, 1.37, 12.334], [8.408, 11.832, 14.109], [12.473, 10.647, 11.855], [14.878, 13.263, 6.619], [0.423, 3.922, 11.074], [1.261, 9.345, 6.697], [12.754, 1.379, 0.281], [6.251, 0.663, 14.591], [3.538, 8.684, 3.567], [9.929, 13.555, 1.322], [4.497, 4.334, 5.472], [13.861, 9.039, 0.658], [1.871, 7.835, 1.452], [1.651, 1.011, 0.331], [11.244, 2.531, 11.697], [12.877, 5.217, 8.046], [9.658, 0.033, 5.348], [3.305, 12.557, 8.414], [6.13, 9.235, 5.564], [12.302, 14.032, 10.015], [14.315, 2.702, 3.252], [9.694, 8.941, 6.611], [0.372, 2.464, 5.954], [8.339, 11.055, 5.277], [11.153, 12.683, 5.679], [2.709, 3.11, 3.691], [9.051, 3.384, 5.641], [7.421, 7.275, 11.248], [5.912, 7.504, 0.242], [7.393, 6.982, 4.122], [2.312, 11.472, 3.784], [6.013, 13.83, 8.535], [11.749, 6.276, 3.663], [11.271, 2.929, 8.278], [14.314, 0.02, 12.065], [5.047, 10.739, 12.318], [1.881, 5.532, 8.466], [13.225, 1.084, 7.145], [0.563, 5.502, 2.443], [3.936, 0.622, 3.125], [2.861, 6.829, 5.989], [10.228, 12.619, 8.451], [11.565, 4.951, 0.203], [14.075, 4.82, 13.873], [3.299, 5.88, 12.443], [8.873, 0.025, 8.713], [11.362, 10.313, 0.465], [13.383, 8.095, 12.543], [8.587, 13.319, 11.735], [9.619, 8.907, 2.099], [9.731, 9.13, 11.459], [11.164, 7.119, 9.213], [1.287, 13.297, 10.976], [1.43, 9.04, 11.311], [5.159, 1.156, 7.205], [6.78, 8.26, 8.654], [6.359, 12.903, 3.115], [11.203, 0.528, 2.994], [0.133, 7.825, 8.725], [1.02, 12.138, 14.689], [4.523, 12.421, 5.208], [7.205, 11.246, 10.289]]}}, "run_times": ["melt and quench on a learned NEP in LAMMPS, and an anneal on PET-MAD-S 1.6, 6 runs (97 to 104 atoms): 814 to 1,129 s each on 4 vCPUs (Intel Xeon).", "r²SCAN+rVV10 relaxation in VASP, 6 runs (97 to 104 atoms): 918 to 2,184 s each on 16 vCPUs (AMD EPYC, Intel Xeon).", "a step, with no result, 4 runs: 113 to 8,265 s each on 16 vCPUs (AMD EPYC).", "r²SCAN+rVV10 elastic constants in VASP, 5 runs (97 to 104 atoms): 1,241 to 2,933 s each on 16 vCPUs (AMD EPYC, Intel Xeon).", "HSE06 levels in VASP, 4 runs (97 to 104 atoms): 221 to 291 s each on 16 vCPUs (AMD EPYC).", "r²SCAN optical spectrum in VASP, 4 runs (97 to 104 atoms): 523 to 849 s each on 16 vCPUs (AMD EPYC).", "r²SCAN+rVV10 elastic constants in VASP, with no result: 478 s on 16 vCPUs (AMD EPYC)."]}